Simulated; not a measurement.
{"formula": "ScZn2Si2", "space_group": "C2/m", "property": "plasma frequency and Fermi velocity", "method": {"name": "r²SCAN", "program": "The DFT code and BoltzTraP2 26.3.1", "known_error": "In our tests on 28 metals, its plasma frequencies missed the measured ones by 13% in the median and were mostly too high, most of all in the magnets Fe and FeSn, at 1.7 and 2.6 times the measured."}, "notes": ["BoltzTraP2 interpolated the bands from 690 irreducible k-points. The sums over the Fermi surface are at 300 K, without spin–orbit coupling. The plasma frequency is Drude's, unscreened. All electrons are taken to have one mean free path λ, which isn't calculated. Correlations that make electrons heavier are left out."], "structure": {"cell": {"a": 6.158, "b": 5.162, "c": 5.574, "beta": 108.33}, "sites": [["Sc", "2a", 0, 0, 0], ["Zn", "4h", 0, 0.2439, 0.5], ["Si", "4i", 0.3601, 0, 0.7916]], "relaxed_in": "r²SCAN", "starting_structure": "a calculated one from the Alexandria database"}, "values": {"plasma_frequency_eV": 5.04, "rms_fermi_velocity_1e5_m_per_s": 8.26, "resistivity_times_mean_free_path_1e-16_ohm_m2": 17.4, "lowest_plasma_frequency_eV": 3.22, "highest_plasma_frequency_eV": 7.23, "resistivity_times_mean_free_path_along_best_axis_1e-16_ohm_m2": 9.4, "resistivity_times_mean_free_path_along_worst_axis_1e-16_ohm_m2": 34.8}, "ground_state": {"method": "r²SCAN", "program": "dft", "energy_above_hull_meV_per_atom": 102, "magnetic_order": "none"}, "notes_on_the_results": {"notes": ["The plasma frequency is 7.23 eV at 4° from [101], 3.67 along b and 3.22 at 10° from [10−1], with a root mean square of 5.04. On their own k-mesh, these sums have 0.24 states per eV and atom at the Fermi level.", "The resistivity times λ is 9.40 × 10⁻¹⁶ Ω m² at 4° from [101], 27.0 along b and 34.8 at 10° from [10−1], with a harmonic mean of 17.4."]}, "run_times": {"this_property": ["r²SCAN single point with band energies, 2 runs (5 atoms, 576 k-points): 18 s (bands at 320 k-points) and 20 s (bands at 277 k-points) on 4 vCPUs (AMD EPYC).", "r²SCAN single point with band energies (5 atoms, 576 k-points, bands at 690 k-points): 7 s on 16 vCPUs (AMD EPYC).", "BoltzTraP2, band interpolation and Boltzmann transport, 2 runs (5 atoms, 3 bands): 9 s (277 irreducible k-points) and 11 s (690 irreducible k-points) on 4 vCPUs (AMD EPYC).", "Together these used 5.7 vCPU-minutes."]}}